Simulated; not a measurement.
{"formula": "GaS", "space_group": "P6_3/mmc", "property": "the gap in a hybrid made for molecules, with unscreened exchange at long range", "method": {"name": "a long-range corrected hybrid, starting from the crystal as relaxed in r²SCAN+rVV10", "program": "dft", "settings": {"hybrid": "CAM-B3LYP"}, "run_in": "CAM-B3LYP", "as_run": ["The DFT code calculated the crystal as relaxed in r²SCAN+rVV10, with no atom moved, in CAM-B3LYP, which has 19% exact exchange at short range and 65% at long range, with parameters fitted to molecules."], "in_general": "CAM-B3LYP (Yanai et al., 2004) and LC-ωPBE (Vydrov and Scuseria, 2006) lack a crystal's screening. Spin–orbit coupling and zero-point motion are left out. Allowing for those, in our tests CAM-B3LYP's gaps were 1 to 3 eV too wide in semiconductors and main-group oxides, and LC-ωPBE's 4 to 5, reaching 5 and 7 with partly filled d shells. CAM-B3LYP was within about 1 eV in alkali halides and alkaline-earth fluorides. The DFT code gives the levels and the moments. Our own scripts find the band edges, taking levels between the k-mesh's points from a like hybrid of shorter range."}, "notes": ["The DFT code calculated the crystal as relaxed in r²SCAN+rVV10, with no atom moved, in CAM-B3LYP, which has 19% exact exchange at short range and 65% at long range, with parameters fitted to molecules."], "structure": {"cell": {"a": 3.579, "c": 15.565}, "sites": [["Ga", "4f", "1/3", "2/3", 0.1717], ["S", "4f", "1/3", "2/3", 0.6029]], "relaxed_in": "r²SCAN+rVV10", "starting_structure": "a measured one from the Crystallography Open Database"}, "values": {"band_gap_by_CAM-B3LYP_in_eV": 5.07}, "notes_on_the_results": {"notes": ["Band gap (CAM-B3LYP): 5.07 eV, indirect, from Γ to M. The least direct gap is 5.35 eV, at Γ. r²SCAN+rVV10's own gap is 1.86 eV, and its least direct gap is 2.24 eV."]}, "run_times": {"this_calculation": ["CAM-B3LYP single point (8 atoms, 98 k-points): 16 s on 16 vCPUs (Intel Xeon).", "The DFT code, double-range-separated hybrid single point with band energies (8 atoms, 98 k-points, bands at 4 k-points): 50 s on 16 vCPUs (Intel Xeon).", "Together these used 18 vCPU-minutes."]}}